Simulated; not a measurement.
{"formula": "Sc2Ru5GaSi2", "space_group": "P4/mbm", "property": "plasma frequency and Fermi velocity", "method": {"name": "r²SCAN", "program": "The DFT code and BoltzTraP2 26.3.1", "known_error": "In our tests on 28 metals, its plasma frequencies missed the measured ones by 13% in the median and were mostly too high, most of all in the magnets Fe and FeSn, at 1.7 and 2.6 times the measured."}, "notes": ["BoltzTraP2 interpolated the bands from 1252 irreducible k-points. The sums over the Fermi surface are at 300 K, without spin–orbit coupling. The plasma frequency is Drude's, unscreened. All electrons are taken to have one mean free path λ, which isn't calculated. Correlations that make electrons heavier are left out."], "values": {"plasma_frequency_eV": 3.47, "rms_fermi_velocity_1e5_m_per_s": 3.26, "resistivity_times_mean_free_path_1e-16_ohm_m2": 15.0, "lowest_plasma_frequency_eV": 2.58, "highest_plasma_frequency_eV": 4.78, "resistivity_times_mean_free_path_along_best_axis_1e-16_ohm_m2": 8.84, "resistivity_times_mean_free_path_along_worst_axis_1e-16_ohm_m2": 22.9}, "structure": {"cell": {"a": 9.675, "c": 3.159}, "sites": [["Sc", "4g", 0.1715, 0.6715, 0], ["Ru", "2c", 0, 0.5, 0.5], ["Ru", "8j", 0.0692, 0.2038, 0.5], ["Ga", "2a", 0, 0, 0], ["Si", "4g", 0.3703, 0.8703, 0]], "relaxed_in": "r²SCAN", "starting_structure": "a calculated one from the Alexandria database"}, "ground_state": {"method": "r²SCAN", "program": "dft", "energy_above_hull_meV_per_atom": 0, "magnetic_order": "none"}, "notes_on_the_results": {"notes": ["The plasma frequency is 2.58 eV in the ab plane and 4.78 along c, with a root mean square of 3.47. On their own k-mesh, these sums have 0.64 states per eV and atom at the Fermi level.", "The resistivity times λ is 22.9 × 10⁻¹⁶ Ω m² in the ab plane and 8.84 along c, with a harmonic mean of 15.0."]}, "run_times": {"this_property": ["r²SCAN single point with band energies, 10 runs (20 atoms, 144 k-points): from 17 s (bands at 90 k-points) to 85 s (bands at 320 k-points) on 16 vCPUs (Intel Xeon), summing to 9.4 min.", "BoltzTraP2, band interpolation and Boltzmann transport, 5 runs (20 atoms, 12 bands): from 3 s (42 irreducible k-points) to 13 s (1,252 irreducible k-points) on 4 vCPUs (Intel Xeon), summing to 28 s.", "Together these used 2.5 vCPU-hours."]}}